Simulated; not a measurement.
{"formula": "CsTmCdTe3", "space_group": "Cmcm", "property": "relaxed structure and ground state", "method": {"name": "AM05", "program": "VASP 6.6.1", "in_general": "The crystal is relaxed with density functional theory in VASP, a plane-wave PAW code, using AM05, a GGA functional, with spin. DFT starts from a learned potential's guess (PET-MAD or PET-OMat) where that lies near the starting structure, and from the starting structure too where the guess goes far. A few collinear magnetic orders are tried wherever a moment survives, and the relaxation keeps the starting symmetry unless such an order lowers it. All this is at 0 K, for perfectly ordered crystals, without zero-point energy, spin–orbit coupling, a Hubbard U or long-range dispersion forces. VASP gives the energies, forces and stresses, and our own optimiser moves the atoms and the cell, with the stress corrected for the finite cutoff.", "caveats": ["Tm's empty 4f level may really lie below the conduction band, and narrow the gap.", "Holding 4f in the core can leave false steps in formation energy against La and Lu, which keep it in the valence. We haven't measured them in AM05. A frozen 4f shell overstates the lanthanides' contraction. In our r²SCAN tests against measured cells, insulators' volumes were typically 2% too large with Pr or Nd and 1 to 2% too small with Dy to Tm, against 0.5% too large with Y, La or Lu.", "Spin–orbit coupling, which is left out, may narrow this gap. In our tests on 257 tellurides, pooled over methods from PBE and r²SCAN to hybrids and G₀W₀, it took 0.2 eV off the gap in the median, and up to 0.6.", "Our PAW files hold the 4f electrons of Tm in the core, as those of a trivalent ion, so its 4f moments and levels are left out unless a method treats that shell by name."]}, "notes": ["Tm is calculated as trivalent, with its 4f electrons held in the core, so their moment and levels are left out."], "structure": {"cell": {"a": 4.442, "b": 17.219, "c": 11.605}, "sites": [["Cs", "4c", 0, 0.2473, 0.25], ["Tm", "4a", 0, 0, 0], ["Cd", "4c", 0, 0.5361, 0.25], ["Te", "4c", 0, 0.9343, 0.25], ["Te", "8f", 0, 0.3815, 0.5447]], "relaxed_in": "AM05", "starting_structure": "a measured one from the Crystallography Open Database", "before_relaxation": {"space_group": "Cmcm", "cell": {"a": 4.457, "b": 16.824, "c": 11.696}, "sites": [["Cs", "4c", 0, 0.2519, 0.25], ["Tm", "4a", 0, 0, 0], ["Cd", "4c", 0, 0.5409, 0.25], ["Te", "4c", 0, 0.9363, 0.25], ["Te", "8f", 0, 0.3774, 0.5439]]}}, "values": {"volume_Å3_per_atom": 36.99, "density_g_per_cm3": 5.96, "formation_energy_eV_per_atom": -1.043, "band_gap_eV": 1.47, "least_direct_gap_eV": 1.47, "magnetic_order_without_4f_moments": "none"}, "measured": ["Measured at an unlisted temperature: a = 4.457 Å, b = 16.824 Å and c = 11.696 Å (Liu et al., Inorganic Chemistry, 2008; COD 4304180). The relaxed volume is 1.2% larger. In the measured cell, the relaxed fractional coordinates put every atom within 0.09 Å of its measured place."], "notes_on_the_results": {"notes": ["Relaxed CsTmCdTe₃: space group Cmcm, 12 atoms in the primitive cell, 36.99 Å³ per atom, 5.96 g/cm³", "Neighbours: Cs has 8 Te (2 at 3.91, 4 at 3.94 and 2 at 4.13 Å). Tm has 6 Te (4 at 3.06 and 2 at 3.11 Å) [TmTe₆ octahedron, angles 85 to 95°]. Cd has 4 Te (2 at 2.77 and 2 at 2.83 Å) [CdTe₄ tetrahedron, angles 103 to 118°]. Te1 has 2 Cd at 2.83 Å (103° apart), 2 Tm at 3.11 Å and 2 Cs at 3.91 Å. Te2 has 1 Cd at 2.77 Å, 2 Tm at 3.06 Å and 3 Cs (2 at 3.94 and 1 at 4.13 Å). The shortest Tm–Cd distance is 3.71 Å.", "Formation energy: −1.043 eV per atom, from bcc Cs (space group Im-3m), hcp Tm (space group P6_3/mmc), hcp Cd (space group P6_3/mmc) and trigonal Te (space group P3_121).", "Holding 4f in the core can leave false steps in formation energy against La and Lu, which keep it in the valence. We haven't measured them in AM05. A frozen 4f shell overstates the lanthanides' contraction. In our r²SCAN tests against measured cells, insulators' volumes were typically 2% too large with Pr or Nd and 1 to 2% too small with Dy to Tm, against 0.5% too large with Y, La or Lu. Tm's empty 4f level may really lie below the conduction band, and narrow the gap.", "Magnetism: no moments survive from a start with parallel spins. Tm's 4f moment is left out, since its 4f electrons are held in the core.", "Band gap (AM05): 1.47 eV, direct, at Γ. Spin–orbit coupling, which is left out, may narrow this gap. In our tests on 257 tellurides, pooled over methods from PBE and r²SCAN to hybrids and G₀W₀, it took 0.2 eV off the gap in the median, and up to 0.6."]}, "run_times": {"this_calculation": ["VASP, AM05 single point (12 atoms, 12 k-points, spin-polarised, light settings): 62 s on 16 vCPUs (AMD EPYC).", "The learned potential PET-OMat, finite-difference Hessian to precondition DFT's relaxation, 2 runs (12 atoms): 8 to 13 s each on 4 vCPUs (AMD EPYC).", "VASP, AM05 relaxation, 2 runs (12 atoms): 2.4 min (12 k-points, 4 steps) and 3.6 min (81 k-points, 3 steps) on 16 vCPUs (AMD EPYC).", "VASP, AM05 single point with band energies (12 atoms, 24 k-points, bands at 56 k-points): 2.3 min on 16 vCPUs (AMD EPYC).", "Together these used 2.5 vCPU-hours."]}}